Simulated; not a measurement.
{"formula": "BaSrNI", "space_group": "R-3m", "property": "orbital make-up of the electronic states", "method": {"name": "r²SCAN+rVV10, with Löwdin's projections of the states", "program": "our DFT code", "known_error": "In our tests on 61 crystals, our DFT code and VASP agreed within 0.05 eV on a centre and 1 point on a share nine times in ten, but another choice of orbitals often changes a share by 10 to 60% of itself, and typically moves a centre by 0.1 eV, or by 0.3 for an early metal's d and 0.7 for a metal's p."}, "notes": ["Our DFT code projects the states on free atoms' orbitals, made orthogonal by Löwdin's method, and our own script averages over energy, so counts and shares are approximate.", "A shell's centre is the mean energy of the middle 80% of its filled states, over all its element's atoms, and its marks are the means around their 10% and 90% points. Its count includes its share of the bonds, so a formally empty shell has one too.", "What a shell has below the lowest energy that is counted, as in the 2s bands of N, O and F, is left out, so its count can be short.", "Energies are from the valence-band top, and states are counted down to −12 eV, or −17 for Ba 5p. A shell may have gaps between its marks, so its centre is a mean and needn't be a level. Weight in a distant band can pull a mark far out, and the centre too.", "The shares of the highest filled and the lowest empty state are means over any states that are degenerate with them. Those within 0.3 eV can differ, since a flatter band nearby can outweigh that state.", "The rest of the states lies in shells that aren't named, such as most elements' outer s, or in no orbital, as between the atoms. Most metals' empty p shells aren't projected on, so their neighbours' counts and shares take in part of that weight.", "The empty d shells of Ba and Sr are projected on for the shares, and not for the counts.", "The d shells of Ba and Sr are wide enough to take in part of the neighbours' states, so their weight in the filled states can be too high.", "These states are calculated without spin–orbit coupling, which would split Ba 5p and I 5p.", "The remaining notes are on the crystal's structure and ground state.", "The gap in r²SCAN+rVV10 is typically 20 to 30% too narrow, by our tests."], "structure": {"cell": {"a": 4.078, "c": 48.019}, "sites": [["Ba", "6c", 0, 0, 0.1097], ["Sr", "6c", 0, 0, 0.3856], ["N", "6c", 0, 0, 0.2543], ["I", "3a", 0, 0, 0], ["I", "3b", 0, 0, 0.5]], "relaxed_in": "r²SCAN+rVV10", "starting_structure": "a calculated one, made by putting other elements into a structure from the Materials Project or the Crystallography Open Database and relaxing it with the learned potential PET-OMat"}, "values": {"filled_shells": {"Ba 5p": {"electrons_per_atom": 5.9, "centre_eV": -12.44, "lower_mark_eV": -13.3, "upper_mark_eV": -11.2}, "N 2p": {"electrons_per_atom": 4.8, "centre_eV": -0.4, "lower_mark_eV": -0.8, "upper_mark_eV": -0.1}, "I 5p": {"electrons_per_atom": 5.7, "centre_eV": -3.31, "lower_mark_eV": -4.3, "upper_mark_eV": -2.1}}, "shares_within_0.3_eV_of_the_valence_band_top_percent": {"N 2p": 74, "Ba 5d": 9, "Sr 4d": 9, "I 5p": 1, "the rest": 6}, "shares_within_0.3_eV_of_the_conduction_band_bottom_percent": {"Ba 5d": 55, "Sr 4d": 36, "N 2p": 2, "I 5p": 1, "the rest": 6}, "shares_of_the_highest_filled_state_percent": {"N 2p": 79, "Ba 5d": 7, "Sr 4d": 3, "I 5p": 2, "the rest": 8}, "shares_of_the_lowest_empty_state_percent": {"Ba 5d": 54, "Sr 4d": 38, "N 2p": 1, "the rest": 6}}, "ground_state": {"method": "r²SCAN+rVV10", "program": "our DFT code", "energy_above_hull_meV_per_atom": 7, "magnetic_order": "none"}, "notes_on_the_results": {"notes": ["The highest energy at which Ba 5p holds most of the states is −12.02 eV, and the next band begins 1.25 eV above that."]}, "run_times": {"this_property": ["Our DFT code, r²SCAN+rVV10 single point with density of states, 2 runs (8 atoms, 7×7×7 k-mesh, 16×16×16 k-mesh for the density of states): 26 to 29 s each on 16 vCPUs (AMD EPYC).", "Of these, the runs added for the analysis of the shells (methods run: r²SCAN+rVV10) used 6.9 vCPU-minutes.", "Of these, the runs added for the analysis of the band edges (methods run: r²SCAN+rVV10) used 7.7 vCPU-minutes.", "A calculation may also rest on runs that weren't added for it."]}}